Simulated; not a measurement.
{"formula": "Ti3SiC2", "space_group": "P6_3/mmc", "property": "the elastic constants, and the bulk, shear and Young's moduli", "method": {"name": "small strains, starting from the crystal as relaxed in PBE+D3", "program": "our DFT code", "run_in": "PBE+D3", "as_run": ["Our DFT code strained the relaxed crystal, in PBE+D3."], "in_general": "The cell is strained slightly along each independent direction, its atoms are relaxed, and the elastic constants are read from the stresses, in the ground state's own method and magnetic order. The moduli are Hill's means for a dense polycrystal at 0 K. They say how a perfect crystal gives at first, and nothing of when it yields or breaks. Our DFT code, VASP or ABINIT gives the forces and stresses, and our own scripts fit the constants to them. Outside our DFT code they also relax the atoms, and they correct VASP's stress for its cutoff."}, "notes": ["Our DFT code strained the relaxed crystal, in PBE+D3."], "values": {"bulk_modulus_in_GPa": 199, "shear_modulus_in_GPa": 153, "Young's_modulus_in_GPa": 365}, "structure": {"cell": {"a": 3.037, "c": 17.528}, "sites": [["Ti", "2a", 0, 0, 0], ["Ti", "4f", "1/3", "2/3", 0.1355], ["Si", "2b", 0, 0, 0.25], ["C", "4f", "1/3", "2/3", 0.5724]], "relaxed_in": "PBE+D3", "starting_structure": "a measured one from the Crystallography Open Database"}, "notes_on_the_results": {"notes": ["Elastic constants in GPa (atoms relaxed under strains of about 2%, x along a and y in the plane of a and b): C₁₁ = 388, C₁₂ = 93.5, C₁₃ = 112, C₃₃ = 379, C₄₄ = 171.", "A polycrystal, by Hill's mean: bulk modulus 199 GPa, shear modulus 153 GPa, Young's modulus 365 GPa, Poisson's ratio 0.19."]}, "run_times": {"this_calculation": ["Our DFT code, PBE+D3 relaxation in a fixed cell for the elastic constants, 4 runs (12 atoms, 1,936 k-points): from 23 s (4 steps) to 2.2 min (5 steps) on 16 vCPUs, summing to 3.9 min."]}}